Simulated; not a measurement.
{"formula": "Y6BiP3S2", "space_group": "C2/m", "property": "optical response and colour of a metal", "method": {"name": "r²SCAN", "program": "dft", "known_error": "In our tests on 21 metals, its reflectance near 633 nm missed the measured one by 4 percentage points in the median, but by 19 to 28 in copper, TiN and AuAl₂, and in an earlier test by 38 in VN."}, "notes": ["The spectrum is that of independent particles, without local fields or spin–orbit coupling. The free electrons' damping isn't calculated, but taken as 0.1 eV. The transitions between bands are smeared by 0.1 eV, and their lifetimes, which would smooth peaks and dips, are left out.", "A reflectance is a flat surface's at normal incidence, and the colour is that of its mirror reflection in daylight. They and ε are means over polarisations. The film is free-standing and has that mean ε, and the sunlight is AM1.5G. The sphere is far smaller than the wavelength, and a value for a range is a mean over photon energy.", "The lowest plasmon is taken as the first energy at which ε₁ rises through zero with an ε₂ under 2, or under 5 if that zero is sharp. The strongest peak of energy loss can lie far higher. Over 8 eV ε₁ often grazes zero, so the plasmon can be many eV wide, and another zero could have counted. Its energy hasn't been tested against measurement."], "structure": {"cell": {"a": 17.742, "b": 4.05, "c": 8.174, "beta": 103.79}, "sites": [["Y", "4i", 0.1653, 0, 0.5887], ["Y", "4i", 0.1749, 0, 0.0809], ["Y", "4i", 0.4989, 0, 0.271], ["Bi", "2a", 0, 0, 0], ["P", "2c", 0, 0, 0.5], ["P", "4i", 0.3339, 0, 0.1698], ["S", "4i", 0.3302, 0, 0.662]], "relaxed_in": "r²SCAN", "starting_structure": "a calculated one from the Alexandria database"}, "values": {"unscreened_plasma_energy_of_free_electrons_eV": 3.87, "least_unscreened_plasma_energy_over_polarisations_eV": 3.58, "polarisation_of_plasmon_and_onset": "in the direction in which the crystal conducts best", "lowest_plasmon_eV": 16.52, "interband_onset_eV": null, "reflectance_percent": {"450 nm": 31, "550 nm": 26, "633 nm": 24, "650 nm": 23}, "permittivity_at_633_nm": {"ε1": 5.7, "ε2": 4.6}, "interband_ε2": {"0.5 eV": 9.3, "0.75 eV": 3.3, "1 eV": 3.3, "1.25 eV": 2.6, "1.5 eV": 3.2, "2 eV": 4.4, "3 eV": 7.8, "5 eV": 8.0}, "colour_CIELAB": {"L*": 58, "a*": 0, "b*": -7, "C*": 7}, "sunlight_absorbed_by_an_opaque_piece_percent": 63, "daylight_through_a_10_nm_film_percent": 58, "width_of_hyperbolic_range_eV": 0.0, "absorption_of_a_small_sphere_in_water_um2_per_um3": {"400 to 700 nm": 10, "700 to 1350 nm": 16}, "mean_interband_ε2_from_800_to_2500_nm": 3.6}, "ground_state": {"method": "r²SCAN", "program": "dft", "energy_above_hull_meV_per_atom": 61, "magnetic_order": "none"}, "notes_on_the_results": {"notes": ["The free electrons' plasma energy is 3.87 eV (4.1 along b, 4.0 at 41° from a and 3.6 at 27° from c). The plasmon is given for light polarised in the direction in which the crystal conducts best. That polarisation's ε₁ first rises through zero at 1.41 eV, but with an ε₂ of 3.2 that is too damped to count as a plasmon. With such a loss a zero counts only if its width is under a fifth of its energy, and this one's width is 0.39 eV. The lowest zero that is sharp, or has little loss, is the plasmon at 16.52 eV.", "Up to 8 eV, the mean ε₂ of the transitions between bands has a local peak of 8.4 at 3.3 eV. For light polarised in the direction in which the crystal conducts best, the ε₂ of the transitions between bands is already over 1 at 0.3 eV, the lowest energy that is looked at, so no onset is given. A clear window, in which it stays under 1 just above the plasmon, is looked for only where the plasmon lies under 5 eV.", "At 633 nm, depending on the polarisation, the reflectance runs from 22 to 28%, a contrast of 6 points.", "Between 0.5 and 5 eV, a small sphere of it in water absorbs with its most prominent peak at 1.20 eV, where its cross-section for each volume is 29 μm² per μm³ and ε is −2.8 + 2.7i for the polarisation that absorbs most. By 5 eV that cross-section has risen further, to 41. The sphere's plasmon needs ε₁ near −3.5 and a small ε₂.", "From 6.44 eV to 7.12 eV, ε₁ is negative for one polarisation and positive for another, and that is the widest of several such stretches. But to count as hyperbolic it has to be larger in size than ε₂ in both, and no such range is 0.05 eV wide. Within that stretch it comes nearest at 6.60 eV, where ε is −0.51 + 7.3i perpendicular to the bc plane and 0.52 + 7.2i along c."]}, "run_times": {"this_property": ["r²SCAN single point with independent-particle optics (12 atoms, 240 k-points, 120-point k-mesh for the optics, 165 bands, k·p interpolation between the k-points): 52 s on 16 vCPUs (AMD EPYC)."]}}